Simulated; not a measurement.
{"formula": "Hf7ZrO16", "space_group": "P1", "property": "point defect", "of": {"defect": "F on O's site", "site": ["O", "1a", 0.1861, 0.5481, 0.398]}, "method": {"name": "HSE06 supercell at one k-point, with the atoms held where r²SCAN left them after a search in PBEsol, and corrected for its size", "program": "VASP 6.6.1, with our DFT code for the band gap and the permittivities, and pydefect 0.10.1 for the correction", "known_error": "Twenty donors' levels were 0.13 eV from measured ones on average, but the eight deeper than 0.1 eV were 0.3 off and the worst 1.2."}, "notes": ["Charges from +1 to −1 were calculated, in a supercell of 96 atoms whose images lie 10.1 Å apart. There, at one mean-value k-point, away from Γ, VASP relaxed eleven defect structures with PBEsol, and then, with r²SCAN, the best at each charge that the defect held. A relaxation stops, often at its first step in the second functional, once it is predicted to gain under 4 meV more in the first or 8 meV in the second, and that gain is counted. One that runs out of steps may have up to 50 meV left. The size correction (after Kumagai and Oba) uses a static permittivity of 20 to 24 by axis. Of three sites it is on the one that is lowest at a charge of +1, by 0.40 and 0.42 eV in PBEsol. Its other charges were started only there, and on another site its levels may differ. Of the 16 sites that O has, only three were calculated.", "Only the nearest neighbours are listed, so longer bonds may be left out.", "The remaining notes are on the crystal's structure and ground state.", "The gap in r²SCAN is typically 20 to 30% too narrow, by our tests."], "caution": "Some of these results are doubtful; see the notes after them.", "structure": {"cell": {"a": 7.137, "b": 7.146, "c": 7.276, "alpha": 119.25, "beta": 119.16, "gamma": 90.33}, "sites": [["Hf", "1a", 0, 0, 0], ["Hf", "1a", 0.0167, 0.0165, 0.4999], ["Hf", "1a", 0.0326, 0.5323, 0.5653], ["Hf", "1a", 0.0493, 0.5493, 0.065], ["Hf", "1a", 0.4997, 0.4991, 0.0001], ["Hf", "1a", 0.5324, 0.0313, 0.5646], ["Hf", "1a", 0.5497, 0.0486, 0.0646], ["Zr", "1a", 0.5174, 0.5161, 0.5013], ["O", "1a", 0.0004, 0.8604, 0.6645], ["O", "1a", 0.1216, 0.3709, 0.7642], ["O", "1a", 0.1782, 0.928, 0.3012], ["O", "1a", 0.1861, 0.5481, 0.398], ["O", "1a", 0.3207, 0.1787, 0.1639], ["O", "1a", 0.3693, 0.7268, 0.8975], ["O", "1a", 0.389, 0.1384, 0.8005], ["O", "1a", 0.4096, 0.6602, 0.2634], ["O", "1a", 0.5011, 0.359, 0.6654], ["O", "1a", 0.6224, 0.8726, 0.7653], ["O", "1a", 0.6784, 0.4272, 0.2992], ["O", "1a", 0.6877, 0.0481, 0.3991], ["O", "1a", 0.8202, 0.6811, 0.1643], ["O", "1a", 0.8688, 0.2279, 0.8988], ["O", "1a", 0.8918, 0.6402, 0.802], ["O", "1a", 0.9104, 0.1598, 0.2646]], "relaxed_in": "r²SCAN", "starting_structure": "an ordered model of a disordered alloy, made by putting other elements into a structure from the Materials Project or the Crystallography Open Database and relaxing it with the learned potential PET-OMat"}, "values": {"host_band_gap_eV": 5.91, "stable_charges": [1, 0, -1], "transition_levels": [{"charges": "+1/0", "above_valence_band_eV": 5.3, "below_conduction_band_eV": 0.61}, {"charges": "0/-1", "above_valence_band_eV": 5.77, "below_conduction_band_eV": 0.13}]}, "ground_state": {"method": "r²SCAN", "program": "our DFT code", "energy_above_hull_meV_per_atom": 20, "magnetic_order": "none"}, "notes_on_the_results": {"notes": ["VASP then ran HSE06 on three of the defect's structures and on the perfect cell, with the atoms held. Those are the states that were stable in r²SCAN or might become so, and the hybrid hasn't tested any other charge. The valence-band top is the perfect cell's highest level, moved by r²SCAN's step from its k-point to the true top, and the gap of 5.9 eV is HSE06's by our DFT code. These values leave out spin–orbit coupling, which narrows the ground state's gap by 0.04 eV.", "As the Fermi level rises through the gap, the defect's charge goes from +1 to 0, then −1. (+1/0) lies 5.30 eV above the valence-band top and 0.61 eV below the conduction-band bottom. (0/−1) lies 5.77 eV above the valence-band top and 0.13 eV below the conduction-band bottom.", "Counting from the valence-band top, the study from r²SCAN's energies, in the same gap, has (+1/0) at 5.07 eV; (0/−1) unsettled at 5.79 eV. That study's energy at a charge of 0 isn't plain r²SCAN's, whose self-interaction tends to spread a carrier. The trapped electron's energy is taken from its orbital, as calculated in the same structure without that carrier.", "At a charge of +1, it has 2 Hf at 2.13 to 2.27 Å, 1 Zr at 2.32 Å and 1 O at 2.50 Å, where O had 2 Hf at 2.03 to 2.13 Å, 1 Zr at 2.16 Å and 1 O at 2.53 Å. At a charge of 0, with one unpaired electron and 70% of the atoms' spin on one Zr, it has 2 Hf at 2.11 to 2.25 Å, 1 Zr at 2.35 Å and 1 O at 2.54 Å, where O had 2 Hf at 2.03 to 2.13 Å, 1 Zr at 2.16 Å and 1 O at 2.53 Å. At a charge of −1, it has 2 Hf at 2.14 to 2.40 Å, 1 Zr at 2.16 Å and 3 O at 2.47 to 2.53 Å, where O had 2 Hf at 2.03 to 2.13 Å, 1 Zr at 2.16 Å and 1 O at 2.71 Å, and lies 0.6 Å off the site.", "With self-interaction taken out, the study in r²SCAN traps an electron 0.83 eV from the conduction-band bottom, at a charge of 0. Methods can differ by half an eV or more on such a carrier, even on one structure.", "In the study in r²SCAN, the last electron at a charge of −1 is bound hardly more deeply, if at all, than one that traps itself in the perfect crystal, which gains 0.57 eV with its self-interaction avoided. So it may belong or pass to the host, and that charge may not be stable. HSE06 often makes so wide a gap too narrow, by a few tenths of an eV or, in the widest, by over 2 eV, so levels may lie further from one edge or both than is given, and one just inside the true gap may be missed."]}, "run_times": {"this_property": ["Our DFT code, r²SCAN single point (24 atoms, 48 k-points): 9 s on 16 vCPUs (AMD EPYC).", "Our DFT code, HSE06 single point with band energies (24 atoms, 3×3×3 k-mesh, bands at 3 k-points): 2.9 min on 16 vCPUs (AMD EPYC).", "Our DFT code, r²SCAN single point with band energies (24 atoms, 4×4×4 k-mesh, bands at 4 k-points): 17 s on 16 vCPUs (AMD EPYC).", "Our DFT code, r²SCAN DFPT Γ-point phonons, permittivity and Born charges with their ground state (24 atoms, 48 k-points, 48-point k-mesh for the density and further k-points of its own for the field's response): 2.4 min on 16 vCPUs (AMD EPYC).", "pydefect, finite-size charge corrections, 17 runs: 2 to 4 s each on 4 vCPUs, summing to 39 s.", "Its runs, timed or not, include those on the perfect crystal, and the semilocal search for the defect's structures."]}}